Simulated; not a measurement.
{"formula": "Ti3Nb2Mo3", "space_group": "Immm", "property": "optical response and colour of a metal", "method": {"name": "r²SCAN", "program": "dft", "known_error": "In our tests on 21 metals, its reflectance near 633 nm missed the measured one by 4 percentage points in the median, but by 19 to 28 in copper, TiN and AuAl₂, and in an earlier test by 38 in VN."}, "notes": ["The spectrum is that of independent particles, without local fields or spin–orbit coupling. The free electrons' damping isn't calculated, but taken as 0.1 eV. The transitions between bands are smeared by 0.1 eV, and their lifetimes, which would smooth peaks and dips, are left out.", "A reflectance is a flat surface's at normal incidence, and the colour is that of its mirror reflection in daylight. They and ε are means over polarisations. The film is free-standing and has that mean ε, and the sunlight is AM1.5G. The sphere is far smaller than the wavelength, and a value for a range is a mean over photon energy.", "The lowest plasmon is taken as the first energy at which ε₁ rises through zero with an ε₂ under 2, or under 5 if that zero is sharp. The strongest peak of energy loss can lie far higher. Over 8 eV ε₁ often grazes zero, so the plasmon can be many eV wide, and another zero could have counted. Its energy hasn't been tested against measurement."], "values": {"unscreened_plasma_energy_of_free_electrons_eV": 5.4, "least_unscreened_plasma_energy_over_polarisations_eV": 4.98, "polarisation_of_plasmon_and_onset": "along a", "lowest_plasmon_eV": 10.96, "interband_onset_eV": null, "reflectance_percent": {"450 nm": 56, "550 nm": 60, "633 nm": 61, "650 nm": 61}, "permittivity_at_633_nm": {"ε1": -3.6, "ε2": 27}, "interband_ε2": {"0.5 eV": 123, "0.75 eV": 66, "1 eV": 39, "1.25 eV": 30, "1.5 eV": 27, "2 eV": 27, "3 eV": 17, "5 eV": 14}, "plasmonic_quality_−ε1/ε2_at_633_nm": 0.13, "colour_CIELAB": {"L*": 82, "a*": 0, "b*": 4, "C*": 4}, "sunlight_absorbed_by_an_opaque_piece_percent": 33, "daylight_through_a_10_nm_film_percent": 17, "width_of_hyperbolic_range_eV": 0.0, "absorption_of_a_small_sphere_in_water_um2_per_um3": {"400 to 700 nm": 13, "700 to 1350 nm": 4.0}, "mean_interband_ε2_from_800_to_2500_nm": 50}, "structure": {"cell": {"a": 3.242, "b": 4.705, "c": 17.254}, "sites": [["Ti", "2a", 0, 0, 0], ["Ti", "4j", 0.5, 0, 0.3821], ["Nb", "4i", 0, 0, 0.243], ["Mo", "2c", 0.5, 0.5, 0], ["Mo", "4j", 0.5, 0, 0.1234]], "relaxed_in": "r²SCAN", "starting_structure": "a calculated one from the Alexandria database"}, "ground_state": {"method": "r²SCAN", "program": "dft", "energy_above_hull_meV_per_atom": 60, "magnetic_order": "none"}, "notes_on_the_results": {"notes": ["The free electrons' plasma energy is 5.40 eV (6.1 along a, 5.0 along b and 5.0 along c). The plasmon is given for light polarised along a, where the crystal conducts best. That polarisation's ε₁ first rises through zero at 2.97 eV, but with an ε₂ of 17 that is too damped to count as a plasmon. The lowest zero that is sharp, or has little loss, is the plasmon at 10.96 eV.", "Up to 8 eV, the mean ε₂ of the transitions between bands has a local peak of 21 at 3.9 eV. For light polarised along a, the ε₂ of the transitions between bands is already over 1 at 0.3 eV, the lowest energy that is looked at, so no onset is given. A clear window, in which it stays under 1 just above the plasmon, is looked for only where the plasmon lies under 5 eV.", "The absorption of a small sphere of it in water has no strong, clear peak between 0.5 and 5 eV, but rises to 32 μm² per μm³ by 5 eV. The sphere's plasmon needs ε₁ near −3.5 and a small ε₂.", "From 2.98 eV to 3.26 eV, ε₁ is negative for one polarisation and positive for another, and that is the widest of several such stretches. But to count as hyperbolic it has to be larger in size than ε₂ in both, and no such range is 0.05 eV wide. Within that stretch it comes nearest at 3.09 eV, where ε is 1.7 + 17i along a, 0.03 + 15i along b and −1.8 + 19i along c."]}, "run_times": {"this_property": ["r²SCAN single point with independent-particle optics (8 atoms, 480 k-points, 240-point k-mesh for the optics, 135 bands, k·p interpolation between the k-points): 1.9 min on 4 vCPUs (AMD EPYC)."]}}